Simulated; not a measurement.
{"formula": "Ca6Au2N", "space_group": "P2_1/c", "property": "electric field gradients and quadrupole couplings", "method": {"name": "r²SCAN", "program": "dft", "known_error": "These runs use's own PAW data, which differ from the ground state's."}, "notes": ["The gradients are for atoms at rest. Vzz is the tensor's principal value of largest size. A coupling is the size of eQVzz/h, for the isotope's tabulated quadrupole moment Q (Stone, IAEA, INDC(NDS)-0833, 2021). A site's number counts its element's sites in the structure's order.", "Spin–orbit coupling is left out, which can move the gradients at and beside Au. In our tests it moved some heavy elements' by next to nothing, and Bi's in Bi₂Se₃ by over half."], "caution": "Some of these results are doubtful; see the notes after them.", "structure": {"cell": {"a": 6.834, "b": 7.475, "c": 11.664, "beta": 124.29}, "sites": [["Ca", "4e", 0.1279, 0.0295, 0.2366], ["Ca", "4e", 0.2118, 0.7134, 0.0544], ["Ca", "4e", 0.3462, 0.1647, 0.0513], ["Au", "4e", 0.2839, 0.0941, 0.7512], ["N", "2a", 0, 0, 0]], "relaxed_in": "r²SCAN", "starting_structure": "a calculated one from the Alexandria database"}, "values": {"sites": {"Ca1": {"Vzz_1e21_V_per_m2": -3.75, "asymmetry": 0.69, "isotope": "43Ca", "quadrupole_coupling_size_MHz": 3.7, "highest_NQR_line_MHz": 0.752}, "Ca2": {"Vzz_1e21_V_per_m2": -4.06, "asymmetry": 0.69, "isotope": "43Ca", "quadrupole_coupling_size_MHz": 4.01, "highest_NQR_line_MHz": 0.815}, "Ca3": {"Vzz_1e21_V_per_m2": -3.45, "asymmetry": 0.61, "isotope": "43Ca", "quadrupole_coupling_size_MHz": 3.4, "highest_NQR_line_MHz": 0.7}, "Au": {"Vzz_1e21_V_per_m2": 13.2, "asymmetry": 0.24, "Vzz_axis": "at 18° to its shortest bond (to Ca)", "isotope": "197Au", "quadrupole_coupling_size_MHz": 175, "highest_NQR_line_MHz": 88.4}, "N": {"Vzz_1e21_V_per_m2": 0.66, "asymmetry": 0.96, "isotope": "14N", "quadrupole_coupling_size_MHz": 0.328, "highest_NQR_line_MHz": 0.324}}}, "ground_state": {"method": "r²SCAN", "program": "dft", "energy_above_hull_meV_per_atom": 0, "magnetic_order": "none"}, "notes_on_the_results": {"notes": ["At Au, a coarser mesh of k-points changes the gradient by 5%.", "By Löwdin's projections in the DFT code, Au's d orbitals hold 9.69 electrons, and dxy + dx²−y² − (dxz + dyz)/2 − dz² is +0.01, with z along the axis of Vzz. These counts move charge from anions to cations, so they compare only between sites with like neighbours, and to about 0.03 electron. A positive imbalance makes Vzz more positive, but uneven p orbitals, which aren't counted, often outweigh it.", "The gradient at Au is less sure than the known error says. Those of linear gold(I) were 11 to 38% too small, and those of square-planar gold(III) up to 1.9 mm/s off, most of all where the measured one is near zero.", "At Ca1, Ca2, Ca3 and N, a coarser mesh of k-points may change the gradient by up to a quarter, or by 0.04 × 10²¹ V/m² where it is small.", "Where the asymmetry is near 1, Vzz's sign and axis say little."]}, "run_times": {"this_property": ["r²SCAN single point with electric field gradients (18 atoms, 420 k-points): 2.0 min on 16 vCPUs (Intel Xeon).", "r²SCAN single point with electric field gradients on a coarser k-mesh as a check (18 atoms, 200 k-points): 72 s on 4 vCPUs (Intel Xeon).", "r²SCAN single point (18 atoms, 200 k-points): 31 s on 16 vCPUs (AMD EPYC).", "Together these used 45 vCPU-minutes."]}}